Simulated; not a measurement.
{"formula": "NaMnF3", "space_group": "Pnma", "property": "relaxed structure and ground state", "method": {"name": "optB88-vdW", "program": "VASP 6.6.1", "in_general": "The crystal is relaxed with density functional theory in VASP, a plane-wave PAW code, using optB88-vdW, a nonlocal van der Waals functional, with spin. DFT starts from a learned potential's guess (PET-MAD or PET-OMat) where that lies near the starting structure, and from the starting structure too where the guess goes far. A few collinear magnetic orders are tried wherever a moment survives, and the relaxation keeps the starting symmetry unless such an order lowers it. All this is at 0 K, for perfectly ordered crystals, without zero-point energy, spin–orbit coupling or a Hubbard U. VASP gives the energies, forces and stresses, and our own optimiser moves the atoms and the cell, with the stress corrected for the finite cutoff.", "caveats": ["This functional's exchange is a GGA's, which makes a magnetic insulator's gap far too narrow, or closes it. In our test rev-vdW-DF2 gave NiCl₂ 1.0 eV, where HSE06 gave 4.2."]}, "notes": ["This functional's exchange is a GGA's, which makes a magnetic insulator's gap far too narrow, or closes it. In our test rev-vdW-DF2 gave NiCl₂ 1.0 eV, where HSE06 gave 4.2."], "values": {"volume_Å3_per_atom": 12.71, "density_g_per_cm3": 3.53, "formation_energy_eV_per_atom": -2.713, "band_gap_eV": 2.34, "least_direct_gap_eV": 2.48, "magnetic_order": "antiferromagnetic", "net_spin_moment_μB_per_formula_unit": 0.0, "largest_atomic_spin_moment_μB": 4.14}, "structure": {"cell": {"a": 5.769, "b": 7.992, "c": 5.514}, "sites": [["Na", "4c", 0.0612, 0.25, 0.5179], ["Mn", "4a", 0, 0, 0], ["F", "4c", 0.4459, 0.25, 0.378], ["F", "8d", 0.1957, 0.5641, 0.3095]], "relaxed_in": "optB88-vdW", "starting_structure": "a measured one from the Crystallography Open Database", "before_relaxation": {"space_group": "Pnma", "cell": {"a": 5.747, "b": 8.004, "c": 5.548}, "sites": [["Na", "4c", 0.0532, 0.25, 0.4926], ["Mn", "4a", 0, 0, 0], ["F", "4c", 0.4466, 0.25, 0.3792], ["F", "8d", 0.1935, 0.5578, 0.3124]]}}, "measured": ["Measured at an unlisted temperature: a = 5.747 Å, b = 8.004 Å and c = 5.548 Å (Ricerca Scientifica 39, 21, 1969; COD 1527946). The relaxed volume is 0.4% smaller. In the measured cell, the relaxed fractional coordinates put every atom within 0.15 Å of its measured place."], "notes_on_the_results": {"notes": ["Relaxed NaMnF₃: space group Pnma, 20 atoms in the primitive cell, 12.71 Å³ per atom, 3.53 g/cm³", "Neighbours: Na has 8 F at 2.28 to 2.87 Å [1 more F at 3.40 Å]. Mn has 6 F (4 at 2.11 and 2 at 2.13 Å) [MnF₆ octahedron]. F1 has 2 Mn at 2.13 Å and 2 Na at 2.28 and 2.35 Å. F2 has 2 Mn at 2.11 Å and 3 Na (1 at 2.30, 1 at 2.60 and 1 at 2.87 Å). The shortest Na–Mn distance is 3.23 Å, Na–Na 3.86 Å and Mn–Mn 3.99 Å.", "Formation energy: −2.713 eV per atom, from bcc Na (space group Im-3m), antiferromagnetic γ-Mn (space group I4/mmm, not its usual form) and F₂ molecules.", "Magnetism: antiferromagnetic, with no net moment. Spins are opposed in all of the Mn–Mn pairs at 3.99 Å and in none at 5.51 Å. The spins form alternating (110) layers, 2.3 Å apart. The pairs that F bridges at over 140° are Mn–F–Mn at 3.99 Å (142°), all opposed. The moments within atomic spheres, whose radii are about 0.4 of each atom's shortest bond and so grow with it, are Mn ±4.14 μB.", "This is the lowest state found from 17 collinear starts. On the structure relaxed from parallel spins, rougher runs with fewer k-points give the states these energies in meV per Mn, by the share of Mn–Mn pairs that are opposed: this order (all at 4.00 Å, none at 5.53 Å and none at 5.66 Å), −59; 5/6 at 4.00 Å, none at 5.53 Å and half at 5.66 Å, −50; 2/3 at 4.00 Å, none at 5.53 Å and all at 5.66 Å, −42; 2/3 at 4.00 Å, none at 5.53 Å and half at 5.66 Å, −39; parallel, 0. With each relaxed and with the full k-points, this state lies 60 meV per Mn below parallel spins. The list leaves out further states, from −39 up.", "Band gap (optB88-vdW): 2.34 eV, indirect, from the zone-boundary point k = (0, 0.5, 0.5) to Γ. The least direct gap is 2.48 eV, at Γ. Here k is in the reciprocal axes of the conventional cell."]}, "run_times": {"this_calculation": ["VASP, optB88-vdW single point, 22 runs (spin-polarised): from 35 s (20 atoms, 24 k-points, light settings) to 7.5 min (40 atoms, 16 k-points, light settings) on 32 vCPUs, summing to 64 min.", "The learned potential PET-OMat, finite-difference Hessian to precondition DFT's relaxation, 2 runs (20 atoms): 11 s each on 4 vCPUs (AMD EPYC).", "VASP, optB88-vdW relaxation, 2 runs (20 atoms, 24 k-points, spin-polarised): 4.0 min (3 steps) and 5.3 min (4 steps) on 32 vCPUs.", "VASP, optB88-vdW single point with band energies (20 atoms, 90 k-points, bands at 111 k-points, spin-polarised): 8.5 min on 32 vCPUs (Intel Xeon).", "Together these used 44 vCPU-hours."]}}